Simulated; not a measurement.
{"formula": "HfZr2NiAg2Al3", "space_group": "Amm2", "property": "optical response and colour of a metal", "method": {"name": "r²SCAN", "program": "dft", "known_error": "In our tests on 21 metals, its reflectance near 633 nm missed the measured one by 4 percentage points in the median, but by 19 to 28 in copper, TiN and AuAl₂, and in an earlier test by 38 in VN."}, "notes": ["The spectrum is that of independent particles, without local fields or spin–orbit coupling. The free electrons' damping isn't calculated, but taken as 0.1 eV. The transitions between bands are smeared by 0.1 eV, and their lifetimes, which would smooth peaks and dips, are left out.", "A reflectance is a flat surface's at normal incidence, and the colour is that of its mirror reflection in daylight. They and ε are means over polarisations. The film is free-standing and has that mean ε, and the sunlight is AM1.5G. The sphere is far smaller than the wavelength, and a value for a range is a mean over photon energy. The dip is the lowest clear local minimum from 390 to 750 nm, and its place is only rough.", "r²SCAN puts the filled d bands of Ag too high, so any transitions from them begin too low, in a true metal by some tenths of an eV.", "The lowest plasmon is taken as the first energy at which ε₁ rises through zero with an ε₂ under 2, or under 5 if that zero is sharp. The strongest peak of energy loss can lie far higher. Over 8 eV ε₁ often grazes zero, so the plasmon can be many eV wide, and another zero could have counted. Its energy hasn't been tested against measurement."], "values": {"unscreened_plasma_energy_of_free_electrons_eV": 2.24, "least_unscreened_plasma_energy_over_polarisations_eV": 1.55, "polarisation_of_plasmon_and_onset": "along a", "lowest_plasmon_eV": 14.96, "interband_onset_eV": null, "reflectance_percent": {"450 nm": 46, "550 nm": 51, "633 nm": 53, "650 nm": 54}, "permittivity_at_633_nm": {"ε1": 0.57, "ε2": 20}, "dip_in_reflectance": {"wavelength_nm": 440, "reflectance_percent": 46}, "interband_ε2": {"0.5 eV": 60, "0.75 eV": 56, "1 eV": 51, "1.25 eV": 32, "1.5 eV": 24, "2 eV": 20, "3 eV": 15, "5 eV": 9.1}, "colour_CIELAB": {"L*": 77, "a*": -1, "b*": 4, "C*": 4}, "sunlight_absorbed_by_an_opaque_piece_percent": 43, "daylight_through_a_10_nm_film_percent": 24, "width_of_hyperbolic_range_eV": 0.0, "absorption_of_a_small_sphere_in_water_um2_per_um3": {"400 to 700 nm": 15, "700 to 1350 nm": 5.2}, "mean_interband_ε2_from_800_to_2500_nm": 43}, "structure": {"cell": {"a": 4.087, "b": 11.522, "c": 6.729}, "sites": [["Hf", "2a", 0, 0, 0], ["Zr", "4d", 0, 0.1975, 0.41], ["Ni", "2a", 0, 0, 0.6129], ["Ag", "4e", 0.5, 0.1644, 0.1067], ["Al", "2b", 0.5, 0, 0.375], ["Al", "4e", 0.5, 0.1181, 0.725]], "relaxed_in": "r²SCAN", "starting_structure": "a calculated one from the Open Quantum Materials Database"}, "ground_state": {"method": "r²SCAN", "program": "dft", "energy_above_hull_meV_per_atom": 70, "magnetic_order": "none"}, "notes_on_the_results": {"notes": ["The free electrons' plasma energy is 2.24 eV (3.2 along a, 1.6 along b and 1.6 along c). The plasmon is given for light polarised along a, where the crystal conducts best. That polarisation's ε₁ first rises through zero at 0.55 eV, but with an ε₂ of 45 that is too damped to count as a plasmon. The lowest zero that is sharp, or has little loss, is the plasmon at 14.96 eV.", "For light polarised along a, the ε₂ of the transitions between bands is already over 1 at 0.3 eV, the lowest energy that is looked at, so no onset is given. A clear window, in which it stays under 1 just above the plasmon, is looked for only where the plasmon lies under 5 eV.", "At 633 nm, by axis, ε is 2.2 + 20i along a, −0.78 + 21i along b and 0.30 + 20i along c. Depending on the polarisation, it reflects 52% along a, 55% along b and 53% along c, a contrast of 3 points.", "Between 0.5 and 5 eV, a small sphere of it in water absorbs with its most prominent peak at 3.80 eV, where its cross-section for each volume is 45 μm² per μm³ and ε is −1.6 + 7.1i for the polarisation that absorbs most. The sphere's plasmon needs ε₁ near −3.5 and a small ε₂.", "From 2.86 eV to 3.95 eV, ε₁ is negative for one polarisation and positive for another, and that is the widest of several such stretches. But to count as hyperbolic it has to be larger in size than ε₂ in both, and no such range is 0.05 eV wide. Within that stretch it comes nearest at 3.44 eV, where ε is 2.9 + 12i along a, −3.8 + 11i along b and −4.3 + 11i along c."]}, "run_times": {"this_property": ["r²SCAN single point with independent-particle optics (9 atoms, 384 k-points, 192-point k-mesh for the optics, 125 bands, k·p interpolation between the k-points): 1.7 min on 4 vCPUs (AMD EPYC)."]}}